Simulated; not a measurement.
{"formula": "KNbO3", "space_group": "Pm-3m", "property": "the elastic constants, and the bulk, shear and Young's moduli", "method": {"name": "small strains, starting from the crystal as relaxed in r²SCAN", "program": "VASP 6.6.1", "run_in": "r²SCAN", "as_run": ["VASP strained the relaxed crystal, in r²SCAN."], "in_general": "The cell is strained slightly along each independent direction, its atoms are relaxed, and the elastic constants are read from the stresses, in the ground state's own method and magnetic order. The moduli are Hill's means for a dense polycrystal at 0 K. They say how a perfect crystal gives at first, and nothing of when it yields or breaks. Our DFT code, VASP or ABINIT gives the forces and stresses, and our own scripts fit the constants to them. Outside our DFT code they also relax the atoms, and they correct VASP's stress for its cutoff."}, "notes": ["VASP strained the relaxed crystal, in r²SCAN."], "values": {"bulk_modulus_in_GPa": 195, "shear_modulus_in_GPa": 125, "Young's_modulus_in_GPa": 310}, "structure": {"cell": {"a": 3.997}, "sites": [["K", "1a", 0, 0, 0], ["Nb", "1b", 0.5, 0.5, 0.5], ["O", "3c", 0, 0.5, 0.5]], "relaxed_in": "r²SCAN", "starting_structure": "a calculated one from the Materials Project"}, "notes_on_the_results": {"notes": ["Elastic constants in GPa (atoms relaxed under strains of about 1%): C₁₁ = 425, C₁₂ = 80.3, C₄₄ = 101.", "A polycrystal, by Hill's mean: bulk modulus 195 GPa, shear modulus 125 GPa, Young's modulus 310 GPa, Poisson's ratio 0.24."]}, "run_times": {"this_calculation": ["The learned potential PET-OMat, finite-difference Hessian to precondition DFT's relaxation, 2 runs (5 atoms): 1 s each on 4 vCPUs (AMD EPYC).", "VASP, r²SCAN relaxation in a fixed cell for the elastic constants, 2 runs (5 atoms, 250 k-points, 1 step): 41 to 55 s each on 4 vCPUs (Intel Xeon).", "Together these used 6.5 vCPU-minutes."]}}